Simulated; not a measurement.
{"formula": "Co3O4", "space_group": "Fd-3m", "property": "the elastic constants, and the bulk, shear and Young's moduli", "method": {"name": "small strains, starting from the crystal as relaxed in r²SCAN+rVV10", "program": "our DFT code", "run_in": "r²SCAN+rVV10", "as_run": ["Our DFT code strained the relaxed crystal, in r²SCAN+rVV10."], "in_general": "The cell is strained slightly along each independent direction, its atoms are relaxed, and the elastic constants are read from the stresses, in the ground state's own method and magnetic order. The moduli are Hill's means for a dense polycrystal at 0 K. They say how a perfect crystal gives at first, and nothing of when it yields or breaks. Our DFT code, VASP or ABINIT gives the forces and stresses, and our own scripts fit the constants to them. Outside our DFT code they also relax the atoms, and they correct VASP's stress for its cutoff."}, "notes": ["Our DFT code strained the relaxed crystal, in r²SCAN+rVV10."], "structure": {"origin_choice": 2, "cell": {"a": 8.023}, "sites": [["Co", "8a", 0.125, 0.125, 0.125], ["Co", "16d", 0.5, 0.5, 0.5], ["O", "32e", 0.2632, 0.2632, 0.2632]], "relaxed_in": "r²SCAN+rVV10", "starting_structure": "a measured one from the Crystallography Open Database"}, "values": {"bulk_modulus_in_GPa": 236, "shear_modulus_in_GPa": 88, "Young's_modulus_in_GPa": 235}, "notes_on_the_results": {"notes": ["Elastic constants in GPa (atoms relaxed under strains of about 1%, averaged over magnetic domains): C₁₁ = 322, C₁₂ = 193, C₄₄ = 109.", "A polycrystal, by Hill's mean: bulk modulus 236 GPa, shear modulus 88.1 GPa, Young's modulus 235 GPa, Poisson's ratio 0.33."]}, "run_times": {"this_calculation": ["Our DFT code, r²SCAN+rVV10 relaxation in a fixed cell for the elastic constants, 5 runs (28 atoms, 108 k-points, spin-polarised): from 69 s (3 steps) to 4.3 min (4 steps) on 16 vCPUs, summing to 13 min."]}}